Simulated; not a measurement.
{"material": "amorphous SiO₂/largely crystalline HfO₂ with an oxide layer of C, at 3.6×10¹⁴ cations/cm²", "family": "thinner and thicker dipole layers between amorphous silica and largely crystalline hafnia", "design": {"dopant": "C", "codopant": null, "share": 50, "cations": 4}, "added_cations_1e14_per_cm2": {"C": 3.63}, "method": "Learned potentials made this structure. NEP89 quenched the two films, and PET-MAD relaxed them, and then, with every mass set to 25 u, melted the middle of the stack at 5000 K, held it at 3200 K for 4.5 ps, cooled it to 1400 K in 9 ps and then to 100 K, and relaxed it. r²SCAN at 500 eV (PAW, Γ point, dipole correction) then relaxed it for up to 12 steps, towards 0.12 eV/Å. Atoms tagged 0 stayed where the potentials put them, and those tagged 2 moved as one body. The undoped stacks' and crystalline oxides' values were calculated beforehand in the DFT code, with the same PAW files. A threshold shift is the vacuum step of a blank, which is the same stack with a layer of HfO₂, less this stack's. In trials with C alone, at eight cations a cell, no chain of bonds joined the silica to the hafnia in 12 of 16 cells. The shift of such a cell is that of two separate faces with the oxide between them, and not of a bonded gate stack. About half of the carbon was free CO₂. The blank's layer has as many cations as this one. What HSE06 adds to the blank is taken from a blank with eight. No cell was tested for whether bonds still join the silica to the hafnia.", "check_against_measurements": "At this dose the method failed its check. With La, Al and Y, mean shifts from the blank were 0.165 V off, where predicting no shift gives 0.166, though the three came out in the measured order. From the stack with no layer, which wasn't the check's zero, they were 0.05 V off. The measured values were interpolated or scaled from other doses, and the other elements and quantities are unchecked at this one. No measured shift was compared for C.", "limits": "There is no silicon channel, gate metal or fixed charge, and the layer was put at the interface by hand. The potentials have no explicit long-range electrostatics. PET-MAD's energies favour large dipoles more than r²SCAN's do, so it probably exaggerates differences between layers. The slab's free faces can set its gap. The melt's height is fixed by an assumed volume for each oxide, which the added thickness mostly repeats.", "note": "This is one small glass. Its step scatters from glass to glass by 0.6 to 1.2 V, depending on the layer, so only the mean of many is a prediction. A state's shares are as the DFT code divides it among the atoms, and another division would give other shares.", "zero_of_the_shifts": "The blank only adds HfO₂ to HfO₂, which should shift nothing, yet its vacuum step lies 0.21 ± 0.05 V from that of the stack with no layer, for an unknown cause. So the zero of these shifts is unsure by about that much, and those from the blank were mostly more negative than the measured ones.", "r2SCAN": {"vacuum_step_hafnia_less_silica_eV": -2.788, "slab_gap_eV": 2.927, "highest_filled_state_shares": {"O": 0.96, "Si": 0.04, "Hf": 0.0, "C": 0.0}, "lowest_empty_state_shares": {"O": 0.4, "Si": 0.0, "Hf": 0.59, "C": 0.0}, "threshold_shift_V": 1.081, "largest_force_left_eV_per_angstrom": 0.815, "dopants": {"C": {"effective_coordination_number": 2.48, "oxygen_bond_angstrom": 1.22, "share_of_its_oxygens_on_Si": 0.0, "share_of_its_oxygens_on_Hf": 0.7}}, "Si_O_Si_bridges": 47, "oxygens_on_one_Si": 3, "O_O_bonds": 0}, "structure_from_the_learned_potentials": {"cell_angstrom": [10.5, 10.5, 29.0], "elements": "O O O O O Si Si O Si Si Si Si O O O O O O Si O O O Si O Si Si O Si Si O O O O O O Si O O O O Si O O O O Si Si Si O O O Si Si Si O O O O O O O Si O O O Si O O Si Si O O Hf Hf O Hf Hf O Hf O O O O O Hf O O O O Hf O O Hf Hf Hf Hf Hf O Hf O O Hf Hf O O O O O O O O Hf O O Hf O Hf O O O O O Hf O O Hf O O O O O Hf O O O O Hf O Hf O O O Hf O C O O O O C O C O O O C", "tags": "111000101010110100111100010011000101110011101011010100111101110001110000212121122211121111122121111122212111222222222221211111122122211121121222111111111111", "positions_angstrom": [[7.476, 0.584, 10.23], [1.21, 7.899, 9.97], [0.454, 0.415, 12.392], [3.056, 2.138, 5.56], [9.836, 2.84, 7.852], [6.588, 8.017, 8.809], [9.58, 6.966, 12.452], [6.633, 6.939, 7.605], [2.722, 8.492, 9.871], [5.746, 5.693, 7.117], [5.796, 3.412, 11.569], [9.728, 3.36, 6.298], [9.499, 9.565, 10.634], [3.248, 2.22, 14.41], [7.892, 8.933, 8.654], [2.332, 9.855, 10.99], [4.562, 0.267, 6.727], [6.863, 2.815, 7.792], [6.632, 6.417, 11.623], [2.504, 1.903, 11.832], [6.875, 2.36, 12.17], [6.635, 7.328, 10.312], [1.737, 2.535, 6.393], [1.404, 1.349, 7.469], [3.181, 6.99, 6.972], [0.68, 6.417, 10.138], [0.522, 5.616, 8.801], [4.098, 9.515, 7.593], [9.704, 9.942, 12.189], [4.092, 8.882, 13.459], [2.936, 9.624, 8.745], [5.341, 8.984, 8.483], [10.031, 4.957, 6.423], [8.392, 0.252, 12.708], [1.696, 6.51, 6.571], [1.558, 0.728, 11.193], [3.784, 7.827, 10.973], [2.81, 6.633, 13.197], [3.284, 7.019, 8.607], [5.412, 4.876, 8.478], [5.434, 9.772, 13.667], [0.706, 1.436, 9.951], [6.52, 4.848, 11.36], [1.871, 3.975, 7.162], [4.469, 3.539, 12.475], [6.883, 3.196, 6.198], [1.647, 5.582, 12.743], [3.037, 2.901, 12.968], [3.531, 8.483, 6.471], [2.0, 4.119, 13.28], [0.426, 2.668, 5.437], [3.95, 7.558, 12.523], [5.512, 3.273, 8.592], [0.095, 1.511, 8.425], [9.728, 6.59, 10.895], [7.939, 6.674, 12.68], [1.612, 5.54, 11.138], [0.162, 6.061, 13.276], [6.562, 4.777, 6.068], [5.872, 10.436, 12.28], [0.159, 2.725, 15.419], [8.573, 10.138, 9.442], [9.449, 0.382, 8.327], [4.343, 6.039, 6.392], [8.344, 2.953, 5.59], [7.168, 0.812, 11.808], [5.418, 2.82, 10.122], [5.463, 6.845, 12.711], [0.892, 5.282, 7.263], [4.426, 1.811, 6.35], [4.299, 2.592, 7.774], [5.72, 2.302, 5.502], [7.364, 1.793, 23.133], [0.711, 2.417, 19.499], [2.111, 0.649, 23.552], [6.991, 6.88, 14.794], [3.863, 1.8, 23.132], [5.972, 7.164, 16.443], [9.755, 7.324, 17.134], [2.108, 5.903, 23.56], [0.36, 3.053, 21.554], [9.111, 8.343, 23.501], [5.533, 9.595, 19.971], [9.797, 9.194, 17.131], [4.021, 0.241, 19.149], [5.615, 0.649, 23.555], [5.198, 0.215, 14.95], [5.6, 4.384, 19.73], [4.099, 8.732, 17.881], [7.316, 2.567, 19.432], [9.219, 1.865, 19.824], [0.358, 5.578, 21.745], [3.858, 7.053, 23.13], [4.472, 2.008, 15.901], [9.111, 9.71, 22.023], [6.689, 5.56, 18.396], [7.185, 8.496, 19.444], [8.101, 4.364, 19.082], [5.528, 9.243, 16.553], [8.234, 6.97, 18.438], [9.108, 5.901, 23.563], [0.36, 1.796, 23.133], [5.612, 9.714, 22.027], [5.305, 1.836, 19.527], [5.61, 5.905, 23.559], [7.695, 1.589, 17.77], [1.348, 8.251, 15.522], [1.581, 7.186, 19.194], [7.363, 0.328, 21.735], [5.61, 3.091, 23.507], [9.112, 3.088, 23.515], [2.11, 9.717, 22.023], [2.107, 8.344, 23.496], [0.36, 8.304, 21.543], [7.361, 7.05, 23.132], [0.36, 0.331, 21.737], [9.11, 4.46, 22.04], [7.37, 3.051, 21.554], [5.607, 8.345, 23.502], [6.624, 4.863, 14.451], [3.861, 8.305, 21.544], [7.068, 9.488, 17.677], [3.837, 3.372, 19.298], [2.004, 4.093, 19.892], [1.784, 0.025, 15.579], [9.138, 0.301, 18.227], [6.182, 2.875, 15.264], [7.365, 8.3, 21.545], [3.86, 5.577, 21.747], [6.526, 8.803, 14.436], [3.864, 0.331, 21.739], [5.611, 4.465, 22.037], [2.112, 3.09, 23.507], [8.775, 6.825, 15.534], [2.596, 9.493, 19.884], [4.477, 0.512, 17.221], [0.359, 7.052, 23.129], [2.609, 1.676, 19.441], [3.632, 7.732, 19.504], [9.109, 0.644, 23.553], [8.837, 9.603, 19.841], [7.362, 5.577, 21.746], [2.108, 4.464, 22.036], [3.862, 3.053, 21.55], [0.429, 3.113, 16.46], [0.692, 3.59, 17.5], [3.965, 3.27, 17.324], [6.76, 4.507, 16.636], [0.991, 6.159, 17.329], [1.88, 6.406, 18.221], [0.4, 1.102, 18.055], [6.521, 4.083, 15.452], [5.689, 7.015, 19.403], [3.108, 6.014, 18.175], [9.815, 8.496, 12.935], [1.551, 9.398, 15.556]]}, "structure_after_r2SCAN": {"cell_angstrom": [10.5, 10.5, 29.0], "elements": "O O O O O Si Si O Si Si Si Si O O O O O O Si O O O Si O Si Si O Si Si O O O O O O Si O O O O Si O O O O Si Si Si O O O Si Si Si O O O O O O O Si O O O Si O O Si Si O O Hf Hf O Hf Hf O Hf O O O O O Hf O O O O Hf O O Hf Hf Hf Hf Hf O Hf O O Hf Hf O O O O O O O O Hf O O Hf O Hf O O O O O Hf O O Hf O O O O O Hf O O O O Hf O Hf O O O Hf O C O O O O C O C O O O C", "tags": "111000101010110100111100010011000101110011101011010100111101110001110000212121122211121111122121111122212111222222222221211111122122211121121222111111111111", "positions_angstrom": [[7.459, 0.588, 10.233], [1.164, 7.923, 9.898], [0.45, 0.416, 12.39], [3.056, 2.138, 5.56], [9.836, 2.84, 7.852], [6.588, 8.017, 8.809], [9.543, 6.991, 12.43], [6.633, 6.939, 7.605], [2.7, 8.461, 9.835], [5.746, 5.693, 7.117], [5.751, 3.414, 11.578], [9.728, 3.36, 6.298], [9.48, 9.578, 10.636], [3.104, 2.186, 14.327], [7.892, 8.933, 8.654], [2.298, 9.826, 10.983], [4.562, 0.267, 6.727], [6.863, 2.815, 7.792], [6.588, 6.424, 11.645], [2.503, 1.897, 11.748], [6.802, 2.343, 12.202], [6.629, 7.331, 10.326], [1.737, 2.535, 6.393], [1.404, 1.349, 7.469], [3.181, 6.99, 6.972], [0.634, 6.452, 10.116], [0.522, 5.616, 8.801], [4.098, 9.515, 7.593], [9.683, 9.967, 12.185], [4.014, 8.876, 13.434], [2.936, 9.624, 8.745], [5.341, 8.984, 8.483], [10.031, 4.957, 6.423], [8.375, 0.281, 12.709], [1.696, 6.51, 6.571], [1.542, 0.707, 11.168], [3.713, 7.78, 10.966], [2.762, 6.615, 13.221], [3.284, 7.019, 8.607], [5.412, 4.876, 8.478], [5.347, 9.766, 13.645], [0.675, 1.431, 9.953], [6.498, 4.848, 11.413], [1.871, 3.975, 7.162], [4.41, 3.56, 12.466], [6.883, 3.196, 6.198], [1.586, 5.591, 12.732], [2.964, 2.906, 12.897], [3.531, 8.483, 6.471], [1.908, 4.104, 13.213], [0.426, 2.668, 5.437], [3.893, 7.533, 12.515], [5.512, 3.273, 8.592], [0.095, 1.511, 8.425], [9.682, 6.631, 10.873], [7.907, 6.696, 12.709], [1.566, 5.601, 11.131], [0.103, 6.077, 13.262], [6.562, 4.777, 6.068], [5.866, 10.389, 12.275], [-0.87, 3.274, 15.433], [8.562, 10.148, 9.437], [9.449, 0.382, 8.327], [4.343, 6.039, 6.392], [8.344, 2.953, 5.59], [7.138, 0.813, 11.807], [5.41, 2.827, 10.124], [5.407, 6.848, 12.701], [0.892, 5.282, 7.263], [4.426, 1.811, 6.35], [4.299, 2.592, 7.774], [5.72, 2.302, 5.502], [7.116, 2.046, 22.988], [0.429, 2.731, 19.344], [1.864, 0.903, 23.407], [7.145, 6.95, 14.881], [3.616, 2.053, 22.987], [6.136, 7.148, 16.55], [9.87, 7.49, 17.306], [1.861, 6.156, 23.415], [0.113, 3.306, 21.408], [8.864, 8.596, 23.356], [5.247, 9.79, 19.788], [9.724, 9.345, 17.187], [3.78, 0.632, 19.128], [5.368, 0.902, 23.41], [5.072, 0.251, 14.896], [5.396, 4.65, 19.604], [3.903, 8.538, 17.506], [7.107, 2.832, 19.289], [8.987, 2.05, 19.711], [0.111, 5.832, 21.6], [3.611, 7.306, 22.985], [4.239, 2.009, 15.863], [8.864, 9.964, 21.878], [6.604, 5.854, 18.362], [7.042, 8.765, 19.315], [7.983, 4.628, 19.151], [5.379, 9.296, 16.472], [8.208, 7.226, 18.499], [8.861, 6.154, 23.418], [0.113, 2.049, 22.988], [5.365, 9.967, 21.882], [5.102, 2.15, 19.433], [5.363, 6.158, 23.414], [7.526, 1.839, 17.632], [1.099, 8.176, 15.57], [1.502, 7.376, 18.918], [7.116, 0.581, 21.59], [5.363, 3.345, 23.362], [8.864, 3.341, 23.37], [1.863, 9.97, 21.878], [1.86, 8.597, 23.351], [0.113, 8.558, 21.398], [7.114, 7.303, 22.987], [0.113, 0.584, 21.592], [8.863, 4.713, 21.895], [7.123, 3.304, 21.409], [5.36, 8.599, 23.357], [6.707, 4.956, 14.712], [3.614, 8.558, 21.399], [6.924, 9.71, 17.553], [3.576, 3.75, 19.137], [1.685, 4.382, 19.736], [1.776, -0.122, 15.374], [8.971, 0.56, 18.085], [5.889, 2.994, 15.269], [7.118, 8.553, 21.4], [3.612, 5.831, 21.602], [6.397, 8.796, 14.493], [3.617, 0.584, 21.594], [5.364, 4.719, 21.892], [1.865, 3.344, 23.362], [8.869, 6.9, 15.736], [2.436, 9.735, 19.669], [4.292, 0.51, 17.208], [0.112, 7.305, 22.984], [2.332, 2.004, 19.381], [3.548, 8.0, 19.324], [8.862, 0.898, 23.408], [8.646, 9.89, 19.738], [7.115, 5.83, 21.601], [1.861, 4.717, 21.891], [3.615, 3.306, 21.405], [-0.606, 3.617, 16.492], [-0.368, 4.047, 17.557], [3.636, 3.276, 17.229], [6.468, 4.408, 16.866], [1.157, 6.102, 17.192], [1.918, 6.413, 18.139], [0.171, 1.492, 17.823], [6.351, 4.124, 15.624], [5.579, 7.269, 19.353], [3.14, 5.97, 18.362], [9.762, 8.516, 12.941], [1.425, 9.291, 15.481]]}, "run_times": ["melt and quench of 2 cells with the learned potential PET-MAD, 64 runs (156 atoms): 2,138 to 4,787 s each on 4 vCPUs (AMD EPYC, Intel Xeon).", "r²SCAN relaxation, 121 runs (156 atoms): 128 to 679 s each on 16 vCPUs (AMD EPYC, Intel Xeon).", "HSE06 single point, 3 runs (156 atoms): 426 to 552 s each on 16 vCPUs (AMD EPYC)."]}